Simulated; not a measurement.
{"formula": "Ag3VO4", "space_group": "C2/c", "property": "relaxed structure and ground state", "method": {"name": "r²SCAN+D3", "program": "dft", "in_general": "The crystal is relaxed with density functional theory in a plane-wave PAW code, using r²SCAN+D3, with spin. That is r²SCAN, a meta-GGA functional, with the D3(BJ) correction for dispersion forces. DFT starts from a learned potential's guess (PET-MAD or PET-OMat) where that lies near the starting structure, and from the starting structure too where the guess goes far. A few collinear magnetic orders are tried wherever a moment survives, and the relaxation keeps the starting symmetry unless such an order lowers it. All this is at 0 K, for perfectly ordered crystals, without zero-point energy, spin–orbit coupling or a Hubbard U. D3 adds an attraction between pairs of atoms, whose strength goes by their elements and their numbers of neighbours. It is used with Becke–Johnson damping and without its three-body term. D4 has one, but its pair terms differ too, since they depend on charges and have other fitted numbers. In the binding between layers, chains or molecules, that difference outweighed the triples in about half of 38 crystals that we compared. For some elements the pairs' strength can change abruptly with the number of neighbours, which put steps of up to 75 meV per atom in the energies of their measured crystals as we scaled the cells. Such steps turned up with Cr, Mn, Fe, Co, Ni, Ge, Mo, Tc, Ru, Pd, In, Sn, W, Re, Tl and Pb, though seldom with some of them."}, "values": {"volume_Å3_per_atom": 14.13, "density_g_per_cm3": 6.44, "formation_energy_eV_per_atom": -1.245, "band_gap_eV": 1.12, "least_direct_gap_eV": 1.46, "magnetic_order": "none"}, "structure": {"cell": {"a": 9.873, "b": 4.972, "c": 10.179, "beta": 115.21}, "sites": [["Ag", "4a", 0, 0, 0], ["Ag", "8f", 0.2373, 0.4513, 0.0935], ["V", "4e", 0, 0.5365, 0.25], ["O", "8f", 0.0934, 0.3327, 0.3974], ["O", "8f", 0.1229, 0.2637, 0.7123]], "relaxed_in": "r²SCAN+D3", "starting_structure": "a measured one from the Crystallography Open Database", "before_relaxation": {"space_group": "C2/c", "cell": {"a": 10.177, "b": 4.979, "c": 10.215, "beta": 115.69}, "sites": [["Ag", "4a", 0, 0, 0], ["Ag", "8f", 0.2398, 0.4592, 0.0977], ["V", "4e", 0, 0.5362, 0.25], ["O", "8f", 0.0936, 0.3343, 0.3973], ["O", "8f", 0.1185, 0.2639, 0.7107]]}}, "measured": ["Measured at 100 K: a = 10.177 Å, b = 4.979 Å, c = 10.215 Å and β = 115.69° (Cloet et al., Chemistry of Materials, 2012; COD 4001677). The relaxed volume is 3.1% smaller. In the measured cell, the relaxed fractional coordinates put every atom within 0.06 Å of its measured place."], "notes_on_the_results": {"notes": ["Relaxed Ag₃VO₄: space group C2/c, 16 atoms in the primitive cell, 14.13 Å³ per atom, 6.44 g/cm³", "Neighbours: Ag1 has 4 O (2 at 2.34 and 2 at 2.37 Å) and 4 Ag (2 at 3.09 and 2 at 3.13 Å) [AgO₄ square, angles 83 to 97°]. Ag2 has 4 O at 2.15 to 2.50 Å and 3 Ag (1 at 2.85, 1 at 3.09 and 1 at 3.13 Å) [AgO₄, with angles of 80 to 179°]. V has 4 O (2 at 1.72 and 2 at 1.73 Å) [VO₄ tetrahedron]. O1 has 1 V at 1.72 Å and 3 Ag (1 at 2.18, 1 at 2.34 and 1 at 2.50 Å). O2 has 1 V at 1.73 Å and 3 Ag (1 at 2.15, 1 at 2.37 and 1 at 2.43 Å). The shortest Ag–V distance is 3.16 Å.", "Formation energy: −1.245 eV per atom, from fcc Ag (space group Fm-3m), bcc V (space group Im-3m) and O₂ molecules.", "Magnetism: no moments. No lower state came from starting with parallel or opposed spins.", "Band gap (r²SCAN+D3): 1.12 eV, indirect, from a point near k = (0, 0.6, 0) to a point near k = (0, 0.13, 0). The least direct gap is 1.46 eV, at a point near k = (0, 0.31, 0). Here k is in the reciprocal axes of the conventional cell."]}, "run_times": {"this_calculation": ["r²SCAN+D3 single point, 3 runs (16 atoms): from 8 s (30 k-points, light settings) to 25 s (30 k-points, spin-polarised, light settings) on 4 vCPUs (Intel Xeon), summing to 50 s.", "r²SCAN+D3 single point (16 atoms, 192 k-points): 18 s on 16 vCPUs (Intel Xeon).", "r²SCAN+D3 relaxation, 2 runs (16 atoms, 50 k-points): 5 s (2 steps) and 11 s (8 steps) on 16 vCPUs.", "r²SCAN+D3 single point with band energies (16 atoms, 50 k-points, bands at 98 k-points): 9 s on 16 vCPUs (AMD EPYC).", "r²SCAN+D3 single point with band energies, 2 runs (16 atoms, 50 k-points): 18 s (bands at 27 k-points) and 22 s (bands at 15 k-points) on 4 vCPUs (Intel Xeon).", "s-dftd3, D3 dispersion energies at several volumes (16 atoms): 2 s on 4 vCPUs (AMD EPYC).", "Together these used 18 vCPU-minutes."]}}